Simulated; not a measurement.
{"material": "amorphous Ge₂₈Se₃₇S₃₅", "family": "infrared chalcogenide glasses", "design": {"base": "Se", "second": "Ge", "second_percent": 28, "third": "S", "third_percent": 35, "fourth": null, "fourth_percent": 0}, "nominal_atomic_percent": {"Ge": 28.0, "S": 35.0, "Se": 37.0}, "method": "One cell of this glass, which learned potentials quenched from the melt and DFT then relaxed. One cell's values scatter about the glass's. The melts were cooled under a load, which was chosen to bring six trial glasses near their measured densities. So fast a quench leaves more disorder than a real glass has, and the composition may really crystallise or unmix. VASP then calculated the cells in r²SCAN+rVV10 at one k-point, without spin. A cell counts as relaxed if no force is over 0.15 eV/Å. A learned potential proposes how the ions follow a strain or a field, and directions in which it slides are pinned. That can leave one cell's modulus a fifth too high. The moduli are Voigt's averages, an upper bound. Neighbours are counted within 0.4 Å of the sum of their covalent radii but not across four-membered rings, and their means are over the atoms. The mean bond length averages each kind of bond's median. The formation energy is from the elements' crystals and molecules, whose runs had their own cutoff and k-meshes, with no correction. The electrons' responses are plain r²SCAN's. The spectrum is of independent electrons on a finer mesh, with the empty bands raised by HSE06's shift. Tauc's line is fitted where α is 100,000 to 400,000 per cm. The index is at 1550 nm, from that spectrum alone. The index leaves out the defects' absorption, below the Tauc gap or under 0.25 eV in r²SCAN. A nearly gapless cell's index can be a fifth from the others'.", "check_against_measurements": {"summary": "Against measurements on chalcogenide films and glasses, this method's mean error, and its root-mean-square error in a change, were: density 3% low and 4% (32 cases, and 1 with no value); Young's modulus 14% low and 20% (32 cases); index 7% high and 11% (18 cases); dielectric constant κ 4% high and 24% (8 cases, and 2 with no value); Tauc gap 22% low and 29% (27 cases). Over amorphous materials of all sorts, they were 1% high and 2% for 50 bond lengths, and 1% high and 13% for 53 coordination numbers. Between like materials the Tauc gap did no better than predicting no change. There were too few cases to judge dielectric constant κ. No formation energy or thermal conductivity was compared.", "properties": {"density": {"bar": "met", "least_change_taken_as_resolved": "10%"}, "Young's modulus": {"bar": "missed, with an error in a change of 20%, against a bar of 13% and 44% for predicting no change", "least_change_taken_as_resolved": "22%"}, "refractive index": {"bar": "missed, with an error in a change of 11%, against a bar of 3.5% and 22% for predicting no change", "least_change_taken_as_resolved": "13%"}, "mean bond length": {"bar": "missed, with an error in a change of 2.7% among films, against a bar of 2% and 22% for predicting no change", "least_change_taken_as_resolved": "4%"}, "mean coordination number": {"bar": "missed, with an error in a change of 13% (15% among films), against a bar of 10% and 69% for predicting no change", "least_change_taken_as_resolved": "17%"}}, "failed": {"Tauc gap, between like materials": "an error in a change of 29%, against a bar of 9% and 24% for predicting no change"}}, "atoms_in_the_cell": {"Ge": 28, "S": 35, "Se": 37}, "density_g_per_cm3": 3.274, "youngs_modulus_gpa": 10.592, "mean_coordination": 2.56, "mean_bond_length_angstrom": 2.298, "formation_energy_ev_per_atom": -0.195, "static_dielectric_constant": 6.27, "refractive_index": 2.171, "tauc_gap_ev": 1.792, "bulk_modulus_gpa": 8.366, "shear_modulus_gpa": 4.109, "electronic_dielectric_constant": 4.652, "hse06_gap_between_levels_at_gamma_ev": 2.329, "failures": [], "structure_from_the_learned_potential": {"cubic_cell_side_angstrom": 14.429, "positions_angstrom": {"Ge": [[11.727, 9.63, 12.276], [12.46, 14.075, 9.705], [3.871, 14.066, 7.29], [6.521, 5.516, 7.791], [8.785, 10.935, 6.706], [7.48, 8.315, 8.044], [4.893, 14.366, 1.507], [0.811, 0.45, 11.165], [8.951, 10.67, 13.792], [13.631, 6.57, 3.375], [12.928, 3.233, 10.643], [10.31, 6.923, 2.775], [1.054, 12.973, 1.598], [6.807, 2.792, 12.473], [5.514, 11.242, 7.583], [3.24, 13.187, 13.046], [3.588, 3.523, 7.084], [10.557, 13.185, 7.172], [4.997, 5.642, 13.896], [8.741, 4.361, 5.035], [1.095, 5.724, 5.424], [12.375, 6.441, 11.375], [5.941, 2.413, 4.242], [7.289, 7.884, 0.622], [13.368, 0.277, 2.687], [11.036, 1.498, 4.943], [9.794, 3.648, 11.218], [6.762, 13.529, 13.096]], "S": [[10.136, 0.419, 3.196], [1.974, 7.048, 8.297], [11.325, 8.739, 3.682], [9.437, 8.885, 7.186], [0.708, 1.993, 12.736], [7.723, 6.571, 9.372], [14.09, 5.106, 10.761], [11.102, 3.584, 9.42], [0.826, 0.779, 1.643], [5.548, 13.249, 8.504], [7.813, 3.197, 3.367], [10.53, 0.196, 10.303], [7.817, 3.839, 7.016], [11.548, 7.631, 9.628], [2.441, 12.24, 3.188], [3.479, 10.832, 6.682], [13.499, 12.47, 2.484], [13.409, 6.397, 5.599], [7.658, 3.752, 10.623], [9.551, 9.076, 12.359], [12.685, 12.967, 7.798], [3.0, 6.668, 13.714], [9.341, 7.036, 0.778], [3.625, 0.584, 14.218], [2.777, 6.64, 11.671], [6.346, 0.751, 11.658], [7.157, 10.11, 0.537], [10.298, 11.88, 5.375], [3.702, 1.618, 8.278], [6.66, 6.909, 13.12], [4.482, 14.017, 5.171], [4.788, 3.682, 12.854], [6.76, 10.978, 5.745], [1.225, 5.658, 3.176], [3.774, 8.222, 10.832]], "Se": [[9.856, 1.684, 12.593], [5.598, 7.567, 2.241], [13.351, 0.985, 4.937], [13.313, 8.837, 2.737], [10.618, 5.388, 12.585], [4.416, 12.146, 2.228], [7.156, 14.06, 0.938], [5.122, 11.844, 12.711], [2.971, 14.122, 10.854], [2.651, 7.32, 6.192], [12.19, 9.728, 9.943], [2.148, 12.417, 7.456], [10.707, 10.991, 0.892], [6.375, 9.947, 9.35], [13.162, 7.904, 13.043], [4.675, 4.245, 5.11], [0.793, 8.699, 8.989], [8.758, 12.558, 12.367], [8.674, 6.657, 4.484], [2.355, 9.845, 10.516], [11.465, 1.201, 1.617], [9.889, 0.986, 6.903], [4.323, 1.949, 2.592], [1.262, 3.711, 6.676], [5.291, 5.291, 1.784], [1.404, 11.936, 13.902], [14.127, 1.599, 9.271], [6.106, 7.355, 6.369], [8.462, 2.961, 14.133], [12.901, 2.118, 12.778], [9.005, 12.245, 8.648], [13.867, 12.961, 11.24], [12.123, 11.606, 13.544], [12.024, 5.435, 2.077], [6.488, 0.464, 5.446], [4.548, 4.765, 8.876], [11.033, 3.846, 5.106]]}}, "structure_relaxed_by_dft": {"cubic_cell_side_angstrom": 14.553, "positions_angstrom": {"Ge": [[11.776, 9.67, 12.353], [12.576, 14.186, 9.783], [3.926, 14.182, 7.358], [6.563, 5.582, 7.834], [8.85, 11.039, 6.819], [7.542, 8.39, 8.133], [4.926, 0.022, 1.506], [0.807, 0.467, 11.29], [9.007, 10.765, 13.862], [13.732, 6.623, 3.464], [13.04, 3.225, 10.764], [10.399, 6.976, 2.801], [1.048, 13.155, 1.559], [6.897, 2.837, 12.575], [5.579, 11.357, 7.706], [3.283, 13.405, 13.147], [3.623, 3.553, 7.14], [10.653, 13.298, 7.261], [5.113, 5.687, 14.008], [8.794, 4.396, 5.059], [1.097, 5.763, 5.506], [12.457, 6.459, 11.452], [5.964, 2.445, 4.288], [7.412, 7.924, 0.589], [13.417, 0.261, 2.674], [11.082, 1.496, 4.974], [9.877, 3.65, 11.309], [6.815, 13.683, 13.221]], "S": [[10.171, 0.4, 3.235], [1.925, 7.046, 8.404], [11.407, 8.759, 3.796], [9.5, 8.963, 7.253], [0.667, 1.996, 12.878], [7.765, 6.615, 9.442], [14.201, 5.112, 10.883], [11.211, 3.55, 9.52], [0.76, 0.83, 1.648], [5.623, 13.386, 8.585], [7.867, 3.184, 3.413], [10.64, 0.187, 10.389], [7.857, 3.902, 7.047], [11.626, 7.677, 9.718], [2.463, 12.462, 3.15], [3.548, 10.939, 6.792], [13.625, 12.582, 2.448], [13.525, 6.436, 5.697], [7.736, 3.76, 10.691], [9.585, 9.179, 12.386], [12.794, 13.064, 7.875], [3.11, 6.7, 13.789], [9.496, 7.141, 0.762], [3.655, 0.676, 14.337], [2.933, 6.674, 11.747], [6.428, 0.782, 11.769], [7.203, 10.154, 0.454], [10.352, 11.99, 5.464], [3.794, 1.64, 8.326], [6.81, 6.903, 13.216], [4.514, 14.136, 5.221], [4.882, 3.724, 12.965], [6.817, 11.096, 5.855], [1.215, 5.701, 3.253], [3.864, 8.292, 10.902]], "Se": [[9.947, 1.706, 12.713], [5.724, 7.61, 2.21], [13.392, 0.948, 4.939], [13.376, 8.895, 2.823], [10.672, 5.431, 12.646], [4.432, 12.353, 2.19], [7.194, 14.215, 0.942], [5.149, 12.022, 12.827], [3.0, 14.319, 10.956], [2.675, 7.325, 6.298], [12.32, 9.756, 10.034], [2.217, 12.518, 7.586], [10.784, 11.029, 0.835], [6.494, 10.06, 9.458], [13.171, 7.919, 13.162], [4.715, 4.293, 5.168], [0.808, 8.711, 9.135], [8.807, 12.696, 12.486], [8.761, 6.693, 4.518], [2.426, 9.9, 10.578], [11.477, 1.151, 1.626], [10.01, 0.989, 6.987], [4.345, 2.01, 2.63], [1.289, 3.736, 6.744], [5.41, 5.323, 1.774], [1.446, 12.149, 13.985], [14.268, 1.596, 9.388], [6.143, 7.46, 6.456], [8.56, 3.02, 14.238], [12.979, 2.109, 12.9], [9.118, 12.344, 8.767], [14.011, 13.079, 11.306], [12.2, 11.655, 13.608], [12.117, 5.484, 2.147], [6.518, 0.468, 5.451], [4.593, 4.815, 8.917], [11.079, 3.85, 5.12]]}}, "run_times": ["melt and quench on a learned NEP in LAMMPS, and an anneal on PET-MAD-S 1.6, 6 runs (100 atoms): 1,308 to 1,628 s each on 4 vCPUs (AMD EPYC).", "r²SCAN+rVV10 relaxation in VASP, 6 runs (100 atoms): 267 to 1,390 s each on 16 vCPUs (AMD EPYC).", "r²SCAN response to a field in VASP, 4 runs (100 atoms): 1,048 to 2,773 s each on 16 vCPUs (AMD EPYC, Intel Xeon).", "r²SCAN+rVV10 force constants in VASP, 4 runs (100 atoms): 633 to 1,291 s each on 16 vCPUs (AMD EPYC).", "r²SCAN+rVV10 elastic constants in VASP, 6 runs (100 atoms): 1,061 to 2,348 s each on 16 vCPUs (AMD EPYC, Intel Xeon).", "HSE06 levels in VASP, 4 runs (100 atoms): 160 to 368 s each on 16 vCPUs (AMD EPYC, Intel Xeon).", "r²SCAN optical spectrum in VASP, 4 runs (100 atoms): 595 to 982 s each on 16 vCPUs (AMD EPYC, Intel Xeon)."]}